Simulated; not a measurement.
{"formula": "MnCu6Zn", "space_group": "C2/m", "property": "Bader charges", "method": {"name": "r²SCAN, with Bader's analysis of the density", "program": "our DFT code", "known_error": "In our tests on over 100 crystals, our DFT code's and VASP's mean charges of an element differed by 0.01 e in the median, and by about 0.3 e at most, in perchlorates, where our DFT code's match a calculation with all the electrons."}, "notes": ["Sites are numbered by element in the order of the structure's list, and are given only where an element's atoms differ by 0.05 e or more.", "A Bader charge is not an oxidation state: in a salt it's usually smaller, and in an alloy it also counts how the atoms share the space.", "Our own script averages the atoms' charges, and gives any maximum of the density on a bond between two like atoms of a non-metal or metalloid to those atoms.", "Electrons between the atoms, as in an electride, count as an atom's unless the density has a maximum there.", "The remaining notes are on the crystal's structure and ground state.", "r²SCAN can give a metal moments that are too large, or that the real one lacks, and can choose the wrong order."], "values": {"mean_charges_e": {"Mn": 0.68, "Cu": -0.15, "Zn": 0.23}, "charges_of_unlike_sites_e": {"Cu1": -0.11, "Cu2": -0.19, "Cu3": -0.16}, "mean_basin_volumes_Å3": {"Mn": 11.1, "Cu": 12.3, "Zn": 11.7}}, "structure": {"cell": {"a": 8.165, "b": 3.638, "c": 7.268, "beta": 116.55}, "sites": [["Mn", "2a", 0, 0, 0], ["Cu", "4i", 0.2505, 0, 0.3768], ["Cu", "4i", 0.2505, 0, 0.8739], ["Cu", "4i", 0.4991, 0, 0.2521], ["Zn", "2c", 0, 0, 0.5]], "relaxed_in": "r²SCAN", "starting_structure": "a calculated one from the Alexandria database"}, "ground_state": {"method": "r²SCAN", "program": "our DFT code", "energy_above_hull_meV_per_atom": 9, "magnetic_order": "antiferromagnetic"}, "run_times": {"this_property": ["Our DFT code, r²SCAN single point with Bader charges (16 atoms, 480 k-points, spin-polarised): 86 s on 16 vCPUs (AMD EPYC)."]}}